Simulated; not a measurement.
{"formula": "Hf4Zr2In3C3", "space_group": "C2/c", "property": "plasma frequency and Fermi velocity", "method": {"name": "r²SCAN", "program": "The DFT code and BoltzTraP2 26.3.1", "known_error": "In our tests on 28 metals, its plasma frequencies missed the measured ones by 13% in the median and were mostly too high, most of all in the magnets Fe and FeSn, at 1.7 and 2.6 times the measured."}, "notes": ["BoltzTraP2 interpolated the bands from 8010 irreducible k-points. The sums over the Fermi surface are at 300 K, without spin–orbit coupling. The plasma frequency is Drude's, unscreened. All electrons are taken to have one mean free path λ, which isn't calculated. Correlations that make electrons heavier are left out."], "values": {"plasma_frequency_eV": 3.82, "rms_fermi_velocity_1e5_m_per_s": 6.43, "resistivity_times_mean_free_path_1e-16_ohm_m2": 22.5, "lowest_plasma_frequency_eV": 1.84, "highest_plasma_frequency_eV": 4.5, "resistivity_times_mean_free_path_along_best_axis_1e-16_ohm_m2": 16.7, "resistivity_times_mean_free_path_along_worst_axis_1e-16_ohm_m2": 72.5}, "structure": {"cell": {"a": 9.991, "b": 5.768, "c": 15.24, "beta": 102.62}, "sites": [["Hf", "8f", 0.1104, 0.0848, 0.0814], ["Hf", "8f", 0.2236, 0.0825, 0.4186], ["Zr", "8f", 0.0545, 0.4174, 0.9158], ["In", "4e", 0, 0.9239, 0.25], ["In", "8f", 0.1703, 0.4132, 0.2503], ["C", "4c", 0.25, 0.25, 0], ["C", "8f", 0.0844, 0.2467, 0.5]], "relaxed_in": "r²SCAN", "starting_structure": "a calculated one from the Open Quantum Materials Database"}, "ground_state": {"method": "r²SCAN", "program": "dft", "energy_above_hull_meV_per_atom": 0, "magnetic_order": "none"}, "notes_on_the_results": {"notes": ["The plasma frequency is 4.50 eV along b, 4.49 along a and 1.84 normal to the ab plane, with a root mean square of 3.82. On their own k-mesh, these sums have 0.24 states per eV and atom at the Fermi level.", "The resistivity times λ is 16.7 × 10⁻¹⁶ Ω m² along b, 16.8 along a and 72.5 normal to the ab plane, with a harmonic mean of 22.5."]}, "run_times": {"this_property": ["r²SCAN single point with band energies, 20 runs (24 atoms, 120 k-points): from 27 s (bands at 57 k-points) to 6.4 min (bands at 1,001 k-points) on 16 vCPUs, summing to 73 min.", "BoltzTraP2, band interpolation and Boltzmann transport, 5 runs (24 atoms, 7 bands): from 4 s (57 irreducible k-points) to 37 s (2,891 irreducible k-points) on 4 vCPUs (Intel Xeon), summing to 57 s.", "BoltzTraP2, band interpolation and Boltzmann transport (24 atoms, 7 bands, 8,010 irreducible k-points): 2.2 min on 32 vCPUs (AMD EPYC).", "Together these used 21 vCPU-hours."]}}